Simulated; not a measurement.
{"formula": "Li8TcO6", "space_group": "R-3", "property": "magnetic ground state among collinear orders", "method": {"name": "r²SCAN", "program": "dft", "known_error": "On insulators without a U in our tests, it told rightly whether a magnet has a net moment or is an antiferromagnet in 124 of 135, missed measured ordered moments by 0.4 μB on average, and gave an order to 9 of 22 that really have none. Its competing phases and elements may have used any of our builds. Put on one zero, their energies agreed within 0.13 meV per atom in nine of ten, but about one magnetic run in fifty ended in another state."}, "notes": ["The moments are spins alone, and a site's is that within a sphere whose radius is about 0.4 of its atom's shortest bond. That holds only a third to three quarters of a 4d or 5d ion's spin."], "caution": "Some of these results are doubtful; see the notes after them.", "structure": {"cell": {"a": 5.38, "c": 15.055}, "sites": [["Li", "6c", 0, 0, 0.3417], ["Li", "18f", 0.0164, 0.3697, 0.881], ["Tc", "3a", 0, 0, 0], ["O", "18f", 0.0105, 0.3143, 0.0799]], "relaxed_in": "r²SCAN", "starting_structure": "a calculated one from the Open Quantum Materials Database"}, "values": {"magnetic_order": "antiferromagnetic", "kind_of_order_is_decided_in_this_method": true, "net_moment_μB_per_formula_unit": 0.0, "site_moments_μB": {"Tc": [1.76, -1.76], "O": [0.07, -0.07]}, "list_of_orders": [{"order": "the ground state's order (spins opposed in 2/3 of the Tc–Tc pairs at 5.38 Å and 2/3 at 5.90 Å)", "energy_meV_per_magnetic_atom": -4.3}, {"order": "spins opposed in 2/3 of the Tc–Tc pairs at 5.38 Å and 1/3 at 5.90 Å", "energy_meV_per_magnetic_atom": -3.4}, {"order": "spins opposed in none of the Tc–Tc pairs at 5.38 Å and all at 5.90 Å", "energy_meV_per_magnetic_atom": -2.7}, {"order": "parallel spins", "energy_meV_per_magnetic_atom": 0}]}, "ground_state": {"method": "r²SCAN", "program": "dft", "energy_above_hull_meV_per_atom": 0}, "notes_on_the_results": {"notes": ["By their coarse meshes of k-points, the list's energies can be several meV off.", "Spins are opposed in 2/3 of the Tc–Tc pairs at 5.38 Å and in 2/3 at 5.90 Å. The spins form alternating (012) layers, 4.0 Å apart.", "This is the lowest state found from five collinear starts. The list's distances and energies, per Tc, are from rougher runs with fewer k-points, on the structure relaxed from parallel spins. With the full k-points, and relaxed only where that promised a gain, this state lies 4.3 meV per Tc below parallel spins. Relaxing this order promised next to no gain, so its structure is the one to which the parallel start relaxed. The list leaves out the state without moments, which lies at +1665.", "Without a U, the gap in r²SCAN of a compound with moments on an open d shell can be several times too narrow."]}}